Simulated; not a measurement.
{"material": "Pm-3m TiIr₃(100) on I4₁/amd Sn(100)", "family": "joints between two conductors", "design": {"substrate": "Sn", "film": "TiIr3", "fit": 1}, "method": "One abrupt interface between two stoichiometric slabs in vacuum, at 0 K, with the film strained to the substrate. Indices are on the axes of each space group's standard setting. Each crystal was relaxed beforehand in r²SCAN+rVV10 in VASP. The learned potential PET-MAD ranked its faces and endings, and with D3 chose the arrangement, and but for magnetic metals and some other magnets set the film's thinning and inner displacements and each slab's far face, which DFT holds as they are. r²SCAN+rVV10 in our DFT code (PAW, 480 eV, dipole correction) relaxed up to 6 Å on each side of the interface, and the same atoms of each slab alone, for up to three pairs of endings. The values are those of the pair with the highest work of separation less the cost of its two cuts, which is the potential's less what the bare slabs gain in DFT.", "check_against_measurements": {"summary": "The works were compared with published values for 30 pairs. The 6 pairs of solid elements, whose values rest on estimated surface energies, were 0.27 J/m² off (root mean square), but the 24 of a metal on a carbide, nitride or boride, mostly measured as liquid drops and then raised by 28% (the median by which the solid metals' calculated surface energies exceed their liquids' measured surface tensions), were 1.3 J/m² too high on average, and their differences hardly beat predicting none (1.15 against 1.26 J/m²). The work functions of 41 faces, nearly all of elements, were 0.31 eV off, and 0.11 eV too low on average. Works between other compounds, and the distance, are unchecked. About a fifth of the library was added after this comparison: most of its magnets, ordered alloys and semimetals, every crystal of over 24 atoms, and those with Pr, Nd or a noble gas.", "properties": {"work of separation": {"bar": "missed, with an error in a change of 1.18 J/m², against a bar of 0.45 and 1.44 for predicting no change", "least_change_taken_as_resolved": "1.45 J/m²"}, "contact potential": {"bar": "missed, with an error in a change of 0.41 eV, against a bar of 0.30 and 0.82 for predicting no change", "least_change_taken_as_resolved": "0.45 eV"}}}, "warnings": ["Nothing tests how far the two crystals would react in time, or whether this interface could be grown. Other faces, endings or oxygen contents can give very different values."], "substrate": {"formula": "Sn", "space_group": "I4_1/amd", "lattice_lengths_A": [5.836, 5.836, 3.185], "face": "(100)", "cells_in_the_ending": 1, "outer_planes_before_relaxing": "Sn₂, Sn₂ at 2.9 Å", "bare_work_function_eV": 4.03}, "film": {"formula": "TiIr3", "space_group": "Pm-3m", "lattice_lengths_A": [3.841, 3.841, 3.841], "face": "(100)", "cells_in_the_ending": 1, "outer_planes_before_relaxing": "Ir₂, TiIr at 1.9 Å", "on_the_relaxed_bare_face": "each element's outermost atom lies at a depth of 0.0 Å for Ir and 1.8 Å for Ti", "note": "The lattice lengths are the unstrained crystal's, and the bare levels the strained film's.", "bare_work_function_eV": 5.14}, "fit": "5 cells of TiIr₃(100) on 4 of Sn(100), with [02-1] along [01-2], in 74.4 Å² and 92 atoms; the film is strained by +4.9% and −3.9% in the plane and +0.0% along its normal", "values": {"work_of_separation_J_per_m2": 3.78, "shortest_distance_across_A": 2.64, "contact_potential_eV": 1.11}, "standard_errors": {"work_of_separation_J_per_m2": 0.06, "contact_potential_eV": 0.03}, "definitions": {"work_of_separation_J_per_m2": "The energy to part the interface into two relaxed slabs, with the film still strained.", "shortest_distance_across_A": "The shortest distance between an atom of the substrate and one of the film.", "contact_potential_eV": "The film's work function less the substrate's, on the bare faces that join.", "standard_errors": "Rough allowances for tied endings, a field in a slab, charge in r²SCAN's bands or a semimetal's gap on the k-mesh. They aren't statistical, and leave out the method's own error."}, "search": ["the learned potential PET-MAD, with D3's dispersion, relaxed 32 placings of 2 pairs of endings, and has a work of separation of 3.67 J/m² for this one", "Sn ends, before relaxing and in one cell of its face, in Sn₂, Sn₂ at 2.9 Å", "TiIr₃ ends, before relaxing and in one cell of its face, in Ir₂, TiIr at 1.9 Å"], "other_endings": ["in the same DFT with TiIr₃ ending in TiIr, Ir₂ at 1.9 Å, which ranks 0.08 J/m² behind: contact potential +1.06 eV and work of separation 3.66 J/m², with a bare work function of 5.09 eV for TiIr₃ and Ir–Sn nearest across (its joined cell's furthest atom, of Sn, moved 0.83 Å; less sure, for a slab that may have changed form)", "another pair of endings ties with the first, in this ranking or in the potential's alone, so its values could have come first"], "bonding": "shortest distance across 2.64 Å (Ir–Sn, the film's atom first); contacts within 1.17 times their covalent radii and 0.7 Å of both atoms' shortest: Ir–Sn 35.0 per nm² at 2.64–3.04 Å", "structure": {"cell_A": [[6.371, 5.836, 0.0], [-6.371, 5.836, 0.0], [0.0, 0.0, 33.6]], "symbols": "Sn Sn Sn Sn Sn Sn Sn Sn Sn Sn Sn Sn Sn Sn Sn Sn Sn Sn Sn Sn Sn Sn Sn Sn Sn Sn Sn Sn Sn Sn Sn Sn Ti Ir Ir Ir Ti Ir Ir Ir Ti Ir Ir Ir Ti Ir Ir Ir Ti Ir Ir Ir Ti Ir Ir Ir Ti Ir Ir Ir Ti Ir Ir Ir Ti Ir Ir Ir Ti Ir Ir Ir Ti Ir Ir Ir Ti Ir Ir Ir Ti Ir Ir Ir Ti Ir Ir Ir Ti Ir Ir Ir", "substrate_atoms": 32, "positions_from_the_learned_potential_A": [[-0.44, 8.76, 6.63], [-3.62, 5.84, 6.67], [-2.24, 5.84, 9.39], [-1.76, 8.75, 9.37], [-0.81, 8.74, 12.34], [-3.15, 5.83, 12.44], [-2.77, 5.9, 15.43], [-1.2, 9.14, 15.29], [2.75, 2.92, 6.63], [5.93, 5.84, 6.67], [-5.42, 5.84, 9.39], [1.42, 2.92, 9.37], [2.38, 2.9, 12.41], [6.3, 5.83, 12.22], [-5.96, 5.92, 15.14], [2.08, 2.8, 15.43], [2.75, 8.76, 6.63], [-0.44, 5.84, 6.67], [0.95, 5.84, 9.39], [1.42, 8.75, 9.37], [2.34, 8.77, 12.43], [-0.0, 5.84, 12.36], [0.38, 5.48, 15.31], [1.97, 8.73, 15.43], [-0.44, 2.92, 6.63], [2.75, 5.84, 6.67], [4.13, 5.84, 9.39], [-1.76, 2.92, 9.37], [-0.75, 2.92, 12.21], [3.18, 5.85, 12.42], [3.48, 5.99, 15.43], [-1.2, 2.83, 15.12], [2.13, 2.66, 26.86], [-2.95, 6.15, 26.97], [-2.32, 7.91, 25.09], [-4.87, 6.74, 25.05], [2.13, 2.66, 23.09], [-2.96, 6.16, 23.15], [-2.32, 7.92, 21.23], [-4.88, 6.74, 21.23], [2.12, 2.65, 19.28], [-2.98, 6.19, 19.3], [-2.35, 7.9, 17.32], [-4.87, 6.73, 17.42], [-0.42, 7.33, 26.86], [0.87, 4.99, 26.97], [1.5, 6.74, 25.09], [-1.05, 5.57, 25.05], [-0.42, 7.33, 23.09], [0.86, 4.99, 23.15], [1.5, 6.74, 21.23], [-1.05, 5.57, 21.23], [-0.42, 7.33, 19.27], [0.88, 4.99, 19.27], [1.53, 6.75, 17.32], [-1.07, 5.59, 17.53], [0.86, 10.83, 26.86], [2.14, 8.49, 26.97], [-3.59, 4.41, 25.09], [0.23, 9.07, 25.05], [0.85, 10.83, 23.09], [2.13, 8.49, 23.15], [-3.6, 4.41, 21.22], [0.23, 9.07, 21.23], [0.88, 10.83, 19.28], [2.15, 8.46, 19.3], [-3.6, 4.41, 17.48], [0.24, 9.06, 17.52], [-1.69, 3.82, 26.86], [-0.4, 1.49, 26.97], [0.23, 3.24, 25.09], [4.05, 7.91, 25.05], [-1.69, 3.82, 23.09], [-0.41, 1.49, 23.15], [0.22, 3.24, 21.21], [4.05, 7.91, 21.23], [-1.72, 3.82, 19.28], [-0.41, 1.49, 19.23], [0.22, 3.27, 17.34], [4.04, 7.92, 17.42], [3.41, 6.16, 26.86], [-1.68, 9.66, 26.97], [5.33, 5.58, 25.09], [2.77, 4.4, 25.05], [3.4, 6.16, 23.09], [-1.69, 9.66, 23.15], [5.32, 5.58, 21.21], [2.77, 4.41, 21.23], [3.41, 6.17, 19.28], [-1.7, 9.66, 19.27], [5.33, 5.55, 17.35], [2.78, 4.4, 17.51]], "relaxed_positions_A": [[-0.44, 8.76, 6.63], [-3.62, 5.84, 6.67], [-2.24, 5.84, 9.39], [-1.76, 8.75, 9.37], [-0.82, 8.75, 12.43], [-3.01, 5.85, 12.55], [-2.75, 5.91, 15.51], [-1.19, 9.14, 15.38], [2.75, 2.92, 6.63], [5.93, 5.84, 6.67], [-5.42, 5.84, 9.39], [1.42, 2.92, 9.37], [2.26, 2.92, 12.54], [6.29, 5.84, 12.3], [-5.91, 5.91, 15.22], [2.09, 2.8, 15.52], [2.75, 8.76, 6.63], [-0.44, 5.84, 6.67], [0.95, 5.84, 9.39], [1.42, 8.75, 9.37], [2.2, 8.77, 12.55], [0.01, 5.85, 12.45], [0.38, 5.48, 15.4], [1.95, 8.73, 15.51], [-0.44, 2.92, 6.63], [2.75, 5.84, 6.67], [4.13, 5.84, 9.39], [-1.76, 2.92, 9.37], [-0.72, 2.93, 12.29], [3.3, 5.86, 12.54], [3.47, 5.99, 15.52], [-1.25, 2.85, 15.2], [2.14, 2.66, 26.92], [-2.95, 6.15, 27.03], [-2.31, 7.91, 25.15], [-4.87, 6.74, 25.11], [2.13, 2.66, 23.15], [-2.96, 6.16, 23.21], [-2.32, 7.92, 21.29], [-4.88, 6.74, 21.3], [2.13, 2.65, 19.38], [-2.97, 6.19, 19.38], [-2.36, 7.89, 17.39], [-4.86, 6.73, 17.53], [-0.41, 7.33, 26.92], [0.87, 4.99, 27.03], [1.51, 6.74, 25.15], [-1.04, 5.57, 25.11], [-0.42, 7.33, 23.15], [0.87, 4.99, 23.21], [1.5, 6.73, 21.29], [-1.05, 5.57, 21.3], [-0.41, 7.33, 19.36], [0.88, 4.99, 19.34], [1.54, 6.76, 17.39], [-1.05, 5.6, 17.6], [0.86, 10.83, 26.92], [2.15, 8.49, 27.03], [-3.59, 4.41, 25.15], [0.23, 9.07, 25.11], [0.86, 10.83, 23.15], [2.14, 8.49, 23.21], [-3.6, 4.41, 21.28], [0.23, 9.08, 21.3], [0.87, 10.82, 19.36], [2.15, 8.47, 19.38], [-3.6, 4.41, 17.54], [0.23, 9.05, 17.6], [-1.69, 3.82, 26.92], [-0.4, 1.49, 27.03], [0.23, 3.24, 25.15], [4.05, 7.91, 25.11], [-1.69, 3.82, 23.15], [-0.41, 1.49, 23.21], [0.22, 3.24, 21.27], [4.06, 7.91, 21.3], [-1.69, 3.83, 19.36], [-0.41, 1.49, 19.3], [0.21, 3.26, 17.38], [4.04, 7.92, 17.52], [3.41, 6.16, 26.92], [-1.67, 9.66, 27.03], [5.33, 5.57, 25.15], [2.78, 4.4, 25.11], [3.41, 6.16, 23.15], [-1.68, 9.66, 23.21], [5.32, 5.58, 21.27], [2.78, 4.41, 21.3], [3.42, 6.17, 19.38], [-1.7, 9.66, 19.34], [5.34, 5.55, 17.39], [2.77, 4.41, 17.58]], "largest_force_eV_per_A": 0.021}, "run_times": ["structure search with the learned potential PET-MAD and D3 (92 atoms): 199 s on 16 vCPUs (AMD EPYC).", "r²SCAN+rVV10 relaxation of a slab in our DFT code, 5 runs (32 to 92 atoms): 48 to 319 s each on 16 vCPUs (AMD EPYC, Intel Xeon).", "r²SCAN+rVV10 single point of a slab in our DFT code, 5 runs (32 to 92 atoms): 45 to 205 s each on 16 vCPUs (AMD EPYC, Intel Xeon)."]}